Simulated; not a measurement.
{"formula": "Na3ReF8", "space_group": "I4/mmm", "property": "altermagnetism and spin splitting", "method": {"name": "r²SCAN", "program": "dft", "known_error": "Its classing of a given order agreed with a second analysis for all 137 antiferromagnets in our tests, so it is as sure as the calculated order and structure."}, "notes": ["The values leave out spin–orbit coupling.", "The remaining notes are on the crystal's structure and ground state.", "With spin–orbit coupling a gap in r²SCAN is usually too narrow, so it needn't be nearer the real one than the gap without.", "The magnetic orders were compared without spin–orbit coupling, which is strong on Re, and can change which is lowest.", "r²SCAN can choose the wrong magnetic order, or give one to a crystal that really has none."], "caution": "The crystal's structure or ground state is in some doubt; see the notes after the results.", "values": {"is_altermagnet": false, "largest_spin_moment_within_a_sphere_μB": 1.09}, "structure": {"cell": {"a": 5.242, "c": 10.365}, "sites": [["Na", "2a", 0, 0, 0], ["Na", "4d", 0, 0.5, 0.25], ["Re", "2b", 0, 0, 0.5], ["F", "16m", 0.2216, 0.2216, 0.3878]], "relaxed_in": "r²SCAN", "starting_structure": "a calculated one, made by putting other elements into a structure from the Materials Project or the Crystallography Open Database and relaxing it with the learned potential PET-OMat"}, "ground_state": {"method": "r²SCAN", "program": "dft", "energy_above_hull_meV_per_atom": 6, "magnetic_order": "antiferromagnetic"}, "notes_on_the_results": {"notes": ["In the calculated order, spins are opposed in all of the Re–Re pairs at 5.24 Å and in half at 6.37 Å. The real crystal's pattern can be another.", "It isn't an altermagnet, since a translation takes one spin's atoms to the other's, which makes the two spins' bands the same at every k-point. None of the orders that were searched is one.", "The remaining notes are on the crystal's structure and ground state.", "Without a U, the gap in r²SCAN of a compound with moments on an open d shell can be several times too narrow."]}}